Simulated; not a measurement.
{"formula": "Sc2Pd3Cu", "space_group": "P-3m1", "property": "relaxed structure and formation energy", "method": {"name": "r²SCAN", "program": "dft", "known_error": "On alloys and other crystals with few anions or none in our tests, it missed measured formation enthalpies by 0.05 eV per atom and volumes by 1.5% on average."}, "notes": ["A learned potential took the relaxation's first steps, and DFT finished it. No distortion of lower symmetry was looked for, except any that an order of spins or orbitals brings, so the crystal may be unstable against one.", "The hull is built from a list of measured and predicted phases of these elements, in the same method. Most of those were relaxed by a learned potential and then loosely by DFT, which in a few left the potential's cell as it was.", "In our tests the cohesive energies of 22 transition metals missed by 0.4 eV per atom on average, and a compound carries its elements' errors in proportion.", "The states at the Fermi level are averaged over about 0.1 eV.", "A label such as Sc1 counts that element's sites, in the structure's order.", "The formation energy is relative to hcp Sc (ferromagnetic in r²SCAN, unlike the real metal; the moments lower it by about 40 meV per atom), fcc Pd (ferromagnetic in r²SCAN, unlike the real metal; the moments lower it by about 10 meV per atom) and fcc Cu.", "Our list of phases has no other structure of this formula, so none was compared."], "values": {"formation_energy_eV_per_atom": -0.72, "energy_above_hull_meV_per_atom": 61, "cohesive_energy_eV_per_atom": 4.76, "band_gap_eV": 0.0, "states_at_fermi_level_per_eV_per_atom": 0.59, "unenhanced_sommerfeld_coefficient_mJ_per_K2_per_mol_of_atoms": 1.4, "density_g_per_cm3": 8.09, "volume_Å3_per_atom": 16.16, "magnetic_order": "none", "dimensions_of_bonding": 3, "is_polar": false, "nearest_neighbours_Å": {"Sc–Pd": 2.65, "Pd–Cu": 2.66}, "neighbours": {"Sc1": "8 Pd (6 at 2.76 and 2 at 2.79 Å) and 6 Sc at 3.32 Å", "Sc2": "8 Pd at 2.72 Å and 6 Cu at 3.20 Å", "Sc3": "8 Pd at 2.65 to 2.97 Å, 3 Cu at 3.05 Å and 3 Sc at 3.32 Å", "Pd1": "5 Sc (3 at 2.70, 1 at 2.72 and 1 at 2.79 Å), 3 Cu at 2.74 Å and 6 Pd (3 at 3.21 and 3 at 3.23 Å)", "Pd2": "4 Sc (1 at 2.65 and 3 at 2.72 Å), 4 Cu (1 at 2.66 and 3 at 2.81 Å) and 3 Pd at 3.06 Å", "Pd3": "1 Cu at 2.74 Å, 7 Sc (3 at 2.76, 3 at 2.85 and 1 at 2.97 Å) and 6 Pd (3 at 3.17 and 3 at 3.21 Å)", "Cu": "8 Pd (1 at 2.66, 4 at 2.74 and 3 at 2.81 Å) and 6 Sc (3 at 3.05 and 3 at 3.20 Å)"}, "lowest_mixture_of_other_formulas": [{"formula": "Sc2Pd5Cu", "space_group": "Pbam", "share_of_atoms": 0.444, "formation_energy_eV_per_atom": -0.832, "structure_is_by_analogy": true}, {"formula": "ScPd", "space_group": "Pm-3m", "share_of_atoms": 0.389, "formation_energy_eV_per_atom": -0.908, "structure_is_from": "the Materials Project"}, {"formula": "ScPdCu4", "space_group": "F-43m", "share_of_atoms": 0.167, "formation_energy_eV_per_atom": -0.35, "structure_is_from": "OQMD"}], "energy_above_that_mixture_meV_per_atom": 61}, "structure": {"cell": {"a": 4.508, "c": 11.02}, "sites": [["Sc", "1a", 0, 0, 0], ["Sc", "1b", 0, 0, 0.5], ["Sc", "2d", "1/3", "2/3", 0.1872], ["Pd", "2c", 0, 0, 0.2532], ["Pd", "2d", "1/3", "2/3", 0.4274], ["Pd", "2d", "1/3", "2/3", 0.918], ["Cu", "2d", "1/3", "2/3", 0.6691]], "relaxed_in": "r²SCAN", "before_relaxation": {"source": "a calculated one from the Alexandria database", "space_group": "P-3m1", "cell": {"a": 4.553, "c": 11.107}, "sites": [["Sc", "1a", 0, 0, 0], ["Sc", "1b", 0, 0, 0.5], ["Sc", "2d", "1/3", "2/3", 0.186], ["Pd", "2c", 0, 0, 0.252], ["Pd", "2d", "1/3", "2/3", 0.4269], ["Pd", "2d", "1/3", "2/3", 0.9187], ["Cu", "2d", "1/3", "2/3", 0.6696]]}}, "notes_on_the_results": {"notes": ["No lower state came from starting with parallel or opposed spins."]}, "run_times": {"relaxation_and_ground_state": ["The learned potential PET-MAD, first guess at the structure, which DFT may not use (12 atoms): 14 s on 4 vCPUs (AMD EPYC).", "r²SCAN single point, 10 runs (12 atoms): from 8 s (243 k-points, light settings) to 48 s (243 k-points, spin-polarised, light settings) on 4 vCPUs (AMD EPYC), summing to 4.8 min.", "r²SCAN single point, 2 runs (24 atoms, 128 k-points, spin-polarised, light settings): 36 to 55 s each on 16 vCPUs (AMD EPYC).", "r²SCAN relaxation (12 atoms, 243 k-points, 5 steps): 23 s on 16 vCPUs (AMD EPYC).", "r²SCAN single point with band energies (12 atoms, 243 k-points, bands at 139 k-points): 21 s on 16 vCPUs (Intel Xeon).", "Together these used 56 vCPU-minutes."]}}